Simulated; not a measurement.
{"formula": "CaNi2Zn9", "space_group": "I4_1/amd", "property": "Bader charges", "method": {"name": "r²SCAN, with Bader's analysis of the density", "program": "our DFT code", "known_error": "In our tests on over 100 crystals, our DFT code's and VASP's mean charges of an element differed by 0.01 e in the median, and by about 0.3 e at most, in perchlorates, where our DFT code's match a calculation with all the electrons."}, "notes": ["Sites are numbered by element in the order of the structure's list, and are given only where an element's atoms differ by 0.05 e or more.", "A Bader charge is not an oxidation state: in a salt it's usually smaller, and in an alloy it also counts how the atoms share the space.", "Our own script averages the atoms' charges, and gives any maximum of the density on a bond between two like atoms of a non-metal or metalloid to those atoms.", "Electrons between the atoms, as in an electride, count as an atom's unless the density has a maximum there."], "structure": {"origin_choice": 2, "cell": {"a": 10.274, "c": 6.705}, "sites": [["Ca", "4a", 0, 0.75, 0.125], ["Ni", "8d", 0, 0, 0.5], ["Zn", "4b", 0, 0.25, 0.375], ["Zn", "32i", 0.122, 0.045, 0.1891]], "relaxed_in": "r²SCAN", "starting_structure": "a calculated one from the Alexandria database"}, "values": {"mean_charges_e": {"Ca": 1.41, "Ni": -0.47, "Zn": -0.05}, "charges_of_unlike_sites_e": {"Zn1": 0.15, "Zn2": -0.08}, "mean_basin_volumes_Å3": {"Ca": 14.1, "Ni": 14.2, "Zn": 14.9}}, "ground_state": {"method": "r²SCAN", "program": "our DFT code", "energy_above_hull_meV_per_atom": 21, "magnetic_order": "none"}, "run_times": {"this_property": ["Our DFT code, r²SCAN single point with Bader charges (24 atoms, 256 k-points): 43 s on 16 vCPUs (Intel Xeon)."]}}